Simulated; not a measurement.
{"formula": "MoMn2B4", "space_group": "Immm", "property": "magnetic moments under pressure", "method": {"name": "r²SCAN, from cells of slightly less and more volume with the shape and atoms relaxed, at 0 K", "program": "dft", "known_error": "In our tests of r²SCAN on three strongly magnetic metals, the net moment's fall with pressure was within 12% of the measured one in two of them, but three times too small in YFe₂, and in 29 crystals whose d ln m/d ln V was 1 or more, another meta-GGA found no magnetic order in half, and typically differed by a factor of two in the rest."}, "notes": ["The remaining notes are on the crystal's structure and ground state.", "r²SCAN can give a metal moments that are too large, or that the real one lacks, and can choose the wrong order."], "values": {"log_moment_slope_with_log_volume": 1.83, "hydrostatic_bulk_modulus_GPa": 259}, "structure": {"cell": {"a": 3.006, "b": 3.084, "c": 12.892}, "sites": [["Mo", "2a", 0, 0, 0], ["Mn", "4j", 0.5, 0, 0.1867], ["B", "4i", 0, 0, 0.4288], ["B", "4j", 0.5, 0, 0.3542]], "relaxed_in": "r²SCAN", "starting_structure": "a calculated one from the Materials Project"}, "ground_state": {"method": "r²SCAN", "program": "dft", "energy_above_hull_meV_per_atom": 12, "magnetic_order": "ferromagnetic"}, "notes_on_the_results": {"notes": ["With 2% less and more volume (steps of 0.02 in ln V), and the shape and atoms relaxed, in the same magnetic order, the pressure changes by +5.46 and −4.91 GPa, which is a bulk modulus of 259 GPa. Each 1% of volume changes a by 0.29%, b by 0.39% and c by 0.32%.", "The integral of the spin density's size, which is 0.77 μB per atom, changes by −3.57% when squeezed and by +3.74% when stretched, so d ln m/d ln V is 1.83. The net moment changes by −0.118 and +0.132 μB per formula unit."]}, "run_times": {"this_property": ["r²SCAN relaxation in a fixed cell, 6 runs (7 atoms, 1,600 k-points, spin-polarised): from 12 s (3 steps) to 18 s (4 steps) on 16 vCPUs, summing to 92 s."]}}